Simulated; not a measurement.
{"formula": "La3Si2O8Cl", "space_group": "C2/c", "property": "lattice thermal conductivity", "of": {"temperature_K": 300}, "method": {"name": "the phonons' Boltzmann equation with three-phonon, four-phonon and isotope scattering, and wave-like tunnelling between branches, on forces from r²SCAN", "program": "The DFT code, phono3py 4.13 and FourPhonon 1.3, with our own scripts for the force constants", "known_error": "In our test of r²SCAN near 300 K on 44 crystals that are bonded in three dimensions, it lay typically 13% above single crystals' measured values and 50% above polycrystals', and one in ten was off by a factor of 2."}, "notes": ["The conductivity is a mean over directions, for the perfect lattice as it is at 0 K, whether or not that survives to this temperature.", "The force constants were fitted to the forces in 70 randomly displaced supercells, with Born charges found by perturbation theory with r²SCAN.", "The strongest bonds set the cubic forces' share, which says little of a loosely held atom.", "The carriers' medians are weighted by the heat that each mode carries, and that of the free path needn't be the product of the other two. These medians follow whichever modes still carry the heat, so more scattering can raise them.", "Branches are counted from the lowest at each wavevector.", "The phonons' mesh has 210 wavevectors, and a listed mode's share of the heat is that of all its equivalent wavevectors together. The modes nearest Γ also stand for the longer waves that the mesh misses, so their shares, and those of the lowest frequencies, depend on the mesh.", "Tunnelling between branches is in the conductivity, and is left out of the shares of the heat and of the medians.", "Wavevectors q are in the reciprocal axes of the conventional cell.", "The remaining notes are on the crystal's structure and ground state.", "The gap in r²SCAN is typically 20 to 30% too narrow, by our tests."], "values": {"conductivity_W_per_m_K": 1.6, "conductivity_by_axis_W_per_m_K": {"a": 1.4, "b": 1.5, "c": 1.8}, "principal_conductivities_W_per_m_K": [1.3, 1.5, 1.9], "isotopically_pure_conductivity_W_per_m_K": 1.6, "conductivity_in_100_nm_grains_W_per_m_K": 1.4, "conductivity_by_axis_within_one_100_nm_grain_W_per_m_K": {"a": 1.2, "b": 1.2, "c": 1.6}, "frequency_below_which_heat_is_carried_in_100_nm_grains_cm-1": {"50%": 69, "90%": 459}, "percent_of_heat_by_the_lowest_three_branches_in_100_nm_grains": 35, "lattice_thermal_diffusivity_mm2_per_s": 0.75, "isochoric_heat_capacity_MJ_per_m3_K": 2.07, "heat_carriers": {"median_free_path_nm": 8.9, "median_speed_km_per_s": 2.4, "median_lifetime_ps": 3.5, "percent_of_heat_capacity_that_carries_half_the_heat": 0.7}, "frequency_below_which_heat_is_carried_cm-1": {"50%": 62, "90%": 414}, "percent_of_heat_by_frequency_cm-1": {"0 to 100": 68, "100 to 200": 13, "200 to 300": 5, "300 to 400": 3, "400 to 500": 4, "500 to 600": 4, "over 600": 3}, "percent_of_heat_by_branch": {"1": 14, "2": 16, "3": 13, "4": 4, "5": 12, "6": 4, "7 to 84": 37}, "modes_that_carry_the_most_heat": [{"branch": 3, "at": "q = (1/3, 0, 0)", "equivalent_wavevectors": 2, "frequency_cm-1": 40, "speed_km_per_s": 5.2, "lifetime_ps": 11, "percent_of_heat": 4.5}, {"branch": 2, "at": "q = (0, 1/7, 0)", "equivalent_wavevectors": 2, "frequency_cm-1": 22, "speed_km_per_s": 3.0, "lifetime_ps": 29, "percent_of_heat": 3.8}, {"branch": 1, "at": "q = (0, 0, 1/5)", "equivalent_wavevectors": 2, "frequency_cm-1": 23, "speed_km_per_s": 2.9, "lifetime_ps": 28, "percent_of_heat": 3.7}, {"branch": 3, "at": "q = (0, 1/7, 0)", "equivalent_wavevectors": 2, "frequency_cm-1": 42, "speed_km_per_s": 5.5, "lifetime_ps": 7.7, "percent_of_heat": 3.4}, {"branch": 5, "at": "q = (1/3, 1/7, 0)", "equivalent_wavevectors": 4, "frequency_cm-1": 59, "speed_km_per_s": 5.0, "lifetime_ps": 4.8, "percent_of_heat": 3.0}, {"branch": 5, "at": "q = (0, 1/7, 1/5)", "equivalent_wavevectors": 4, "frequency_cm-1": 62, "speed_km_per_s": 4.7, "lifetime_ps": 4.9, "percent_of_heat": 2.8}, {"branch": 2, "at": "q = (0, 1/7, 1/5)", "equivalent_wavevectors": 4, "frequency_cm-1": 33, "speed_km_per_s": 2.9, "lifetime_ps": 11, "percent_of_heat": 2.5}, {"branch": 2, "at": "q = (0, 0, 1/5)", "equivalent_wavevectors": 2, "frequency_cm-1": 23, "speed_km_per_s": 3.0, "lifetime_ps": 17, "percent_of_heat": 2.5}], "heat_capacity_weighted_anharmonic_linewidth_percent_of_frequency": 4.0, "cubic_forces_at_classical_thermal_displacements_percent_of_harmonic": 14, "four_phonon_percent_of_heat_carrying_phonons_scattering": 14, "tunnelling_percent_of_conductivity": 27}, "structure": {"cell": {"a": 14.547, "b": 6.53, "c": 8.855, "beta": 98.39}, "sites": [["La", "4e", 0, 0.0676, 0.25], ["La", "8f", 0.1849, 0.3963, 0.67], ["Si", "8f", 0.1583, 0.0557, 0.0265], ["O", "8f", 0.0789, 0.1209, 0.5323], ["O", "8f", 0.145, 0.2354, 0.1467], ["O", "8f", 0.1545, 0.1175, 0.8486], ["O", "8f", 0.2412, 0.4435, 0.4187], ["Cl", "4e", 0, 0.5257, 0.25]], "relaxed_in": "r²SCAN", "starting_structure": "a measured one from the Crystallography Open Database"}, "ground_state": {"method": "r²SCAN", "program": "dft", "energy_above_hull_meV_per_atom": 0, "magnetic_order": "none"}, "notes_on_the_results": {"notes": ["The direction of the lowest principal value lies 14° from the normal to b and c.", "The conductivity would be 16% higher without four-phonon scattering, and unchanged in the relaxation-time approximation.", "Our own correction for the longest sound waves, which phono3py's mesh samples poorly, gives 12% of the conductivity.", "The grains' walls are taken to scatter every phonon. The conductivity in grains includes 0.42 W/(m K) of tunnelling, which was calculated again with the walls' scattering added to the modes' widths. The values by axis within one grain include tunnelling.", "Tunnelling isn't calculated again for the mean values without four-phonon scattering and with one isotope of each element, but is held at 0.42 W/(m K).", "By the fitted force constants, the lowest optical mode at Γ is 45 cm⁻¹, moving the atoms mostly along c, with 91% of its kinetic energy on Cl; and the lowest mode of the waves that double the cell, at q = (1, 0, 1/2), is 39 cm⁻¹, with 82% of its kinetic energy on Cl. Under 40 cm⁻¹ the fit can be off by tens of cm⁻¹, and can hide a weak instability. A mode can be low because its atoms are heavy, so these shares needn't show which atom is held most loosely.", "A separate calculation of its harmonic spectrum, by frozen waves, found no imaginary mode at its own wavevectors."]}, "run_times": {"this_property": ["Drawing of randomly displaced supercells: 3 s on 4 vCPUs (Intel Xeon).", "r²SCAN single point, 70 runs: from 10 s (112 atoms, 2 k-points) to 40 s (140 atoms, 6 k-points) on 16 vCPUs (AMD EPYC), summing to 23 min.", "r²SCAN single point, 4 runs (84 atoms, 2 k-points): 20 to 29 s each on 4 vCPUs (AMD EPYC), summing to 98 s.", "r²SCAN DFPT permittivity and Born charges with their ground state (28 atoms, 30 k-points, further k-points of its own for the field's response): 29 s on 16 vCPUs (AMD EPYC).", "phono3py and FourPhonon, phonon Boltzmann transport with three-phonon scattering and randomly sampled four-phonon processes, after a fit of force constants to given forces (28 atoms, 210 three-phonon q-points): 9.1 min on 16 vCPUs (AMD EPYC).", "Together these used 8.7 vCPU-hours."]}}